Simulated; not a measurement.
{"formula": "FeGe2", "space_group": "C2/m", "property": "surface energy and work function", "of": {"face": "(0 0 1)", "termination": "Ge, with Fe at 1.63 Å beneath it as cut"}, "method": {"name": "r²SCAN on a slab", "program": "dft", "known_error": "In our r²SCAN tests on four faces of Fe and Ni, work functions were 0.25 to 1.0 eV too low, and Fe's mean surface energy matched measurement; other magnets' are untested."}, "notes": ["The slab was started in the crystal's magnetic order, and no other was tried at the face.", "The surface stress is rough: in our test on one face of a metal, it went from 0.8 to 1.9 N/m with the mesh and the thickness.", "The moments are sizes, for each element's outermost atoms, however deep those lie. Each is within a sphere whose radius is about 0.4 of its atom's shortest bond, so a change in that bond at the face changes the value by that alone.", "The cut breaks 21.2 Ge–Ge (2.45 to 2.62 Å) and 14.1 Fe–Ge (2.57 Å) bonds per nm², for the two new faces together.", "The slab is bare and stoichiometric. A learned potential (PET-OMat) chose its cut and starting positions, from which r²SCAN relaxed it. A reconstruction may have been missed, and no other thickness was tried.", "The remaining notes are on the crystal's structure and ground state.", "r²SCAN puts the magnetic metals Cr, Fe and Co too low in energy beside many of their compounds, so one that has been made can seem unstable, most of all where that element is among its competing phases.", "r²SCAN can give a metal moments that are too large, or that the real one lacks, and can choose the wrong order."], "caution": "The crystal's structure or ground state is in some doubt; see the notes after the results.", "structure": {"cell": {"a": 8.659, "b": 3.275, "c": 7.21, "beta": 120.39}, "sites": [["Fe", "4i", 0.1509, 0, 0.1883], ["Ge", "4i", 0.1581, 0, 0.5495], ["Ge", "4i", 0.4034, 0, 0.1071]], "relaxed_in": "r²SCAN", "starting_structure": "a calculated one from the Alexandria database", "slab": {"atoms": 24, "thickness_A": 12.4, "surface_cell": {"a": 3.27, "b": 8.66, "gamma": 90.0}}}, "values": {"surface_energy_J_per_m2": 1.21, "work_function_eV": 4.77, "tensile_surface_stress_averaged_over_directions_N_per_m": 1.6, "outer_atoms_move_out_from_slab_middle_A": {"Ge": -0.27}, "moment_within_spheres_of_topmost_atoms_μB": {"Fe": 2.1}, "their_moment_within_spheres_in_the_crystal_μB": {"Fe": 1.69}}, "ground_state": {"method": "r²SCAN", "program": "dft", "energy_above_hull_meV_per_atom": 166, "magnetic_order": "antiferromagnetic"}, "notes_on_the_results": {"notes": ["The remaining notes are on the crystal's structure and ground state.", "Another structure of this formula, one from the Materials Project in space group I4/mcm, lies 37 meV per atom below the crystal."]}, "run_times": {"this_property": ["The learned potential PET-OMat, first guess at the structure, which DFT may not use (12 atoms): 9 s on 4 vCPUs (Intel Xeon).", "The learned potential PET-OMat, screening and relaxations of candidate slabs, 3 runs (at most 96 atoms): from 38 s (1 face) to 2.6 min (13 faces) on 16 vCPUs (AMD EPYC), summing to 3.9 min.", "r²SCAN relaxation in a fixed cell, 3 runs (spin-polarised, cell with vacuum): from 82 s (24 atoms, 55 k-points, 6 steps) to 2.2 min (36 atoms, 33 k-points, 7 steps) on 16 vCPUs (Intel Xeon), summing to 5.3 min.", "r²SCAN single point, 6 runs (spin-polarised): from 44 s (12 atoms, 1,360 k-points) to 3.1 min (24 atoms, 119 k-points, cell with vacuum) on 16 vCPUs, summing to 9.7 min.", "Together these used 5.0 vCPU-hours.", "These runs were for 3 cuts of its faces together."]}}